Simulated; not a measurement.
{"formula": "Sc8As3PS4", "space_group": "R-3m", "property": "plasma frequency and Fermi velocity", "method": {"name": "r²SCAN", "program": "The DFT code and BoltzTraP2 26.3.1", "known_error": "In our tests on 28 metals, its plasma frequencies missed the measured ones by 13% in the median and were mostly too high, most of all in the magnets Fe and FeSn, at 1.7 and 2.6 times the measured."}, "notes": ["BoltzTraP2 interpolated the bands from 3588 irreducible k-points. The sums over the Fermi surface are at 300 K, without spin–orbit coupling. The plasma frequency is Drude's, unscreened. All electrons are taken to have one mean free path λ, which isn't calculated. Correlations that make electrons heavier are left out."], "values": {"plasma_frequency_eV": 4.56, "rms_fermi_velocity_1e5_m_per_s": 6.38, "resistivity_times_mean_free_path_1e-16_ohm_m2": 15.8, "lowest_plasma_frequency_eV": 4.51, "highest_plasma_frequency_eV": 4.65, "resistivity_times_mean_free_path_along_best_axis_1e-16_ohm_m2": 15.4, "resistivity_times_mean_free_path_along_worst_axis_1e-16_ohm_m2": 16.1}, "structure": {"cell": {"a": 7.541, "c": 18.449}, "sites": [["Sc", "6c", 0, 0, 0.2506], ["Sc", "18h", 0.1635, 0.8365, 0.5824], ["As", "9d", 0.5, 0, 0.5], ["P", "3b", 0, 0, 0.5], ["S", "3a", 0, 0, 0], ["S", "9e", 0.5, 0, 0]], "relaxed_in": "r²SCAN", "starting_structure": "a calculated one from the Alexandria database"}, "ground_state": {"method": "r²SCAN", "program": "dft", "energy_above_hull_meV_per_atom": 9, "magnetic_order": "none"}, "notes_on_the_results": {"notes": ["The plasma frequency is 4.51 eV in the ab plane and 4.65 along c, with a root mean square of 4.56. On their own k-mesh, these sums have 0.37 states per eV and atom at the Fermi level.", "The resistivity times λ is 16.1 × 10⁻¹⁶ Ω m² in the ab plane and 15.4 along c, with a harmonic mean of 15.8."]}, "run_times": {"this_property": ["r²SCAN single point with band energies, 13 runs (16 atoms, 196 k-points): from 11 s (bands at 32 k-points) to 99 s (bands at 1,196 k-points) on 16 vCPUs (AMD EPYC), summing to 9.4 min.", "BoltzTraP2, band interpolation and Boltzmann transport, 5 runs (16 atoms, 6 bands): from 5 s (32 irreducible k-points) to 18 s (1,313 irreducible k-points) on 4 vCPUs (AMD EPYC), summing to 44 s.", "BoltzTraP2, band interpolation and Boltzmann transport (16 atoms, 6 bands, 3,588 irreducible k-points): 67 s on 32 vCPUs (AMD EPYC).", "Together these used 3.2 vCPU-hours."]}}